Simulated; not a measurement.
{"formula": "Mg16GaAl12", "space_group": "Cm", "property": "plasma frequency and Fermi velocity", "method": {"name": "r²SCAN", "program": "The DFT code and BoltzTraP2 26.3.1", "known_error": "In our tests on 28 metals, its plasma frequencies missed the measured ones by 13% in the median and were mostly too high, most of all in the magnets Fe and FeSn, at 1.7 and 2.6 times the measured."}, "notes": ["BoltzTraP2 interpolated the bands from 5711 irreducible k-points. The sums over the Fermi surface are at 300 K, without spin–orbit coupling. The plasma frequency is Drude's, unscreened. All electrons are taken to have one mean free path λ, which isn't calculated. Correlations that make electrons heavier are left out."], "caution": "The crystal's structure or ground state is in some doubt; see the notes after the results.", "values": {"plasma_frequency_eV": 3.97, "rms_fermi_velocity_1e5_m_per_s": 5.84, "resistivity_times_mean_free_path_1e-16_ohm_m2": 20.4, "lowest_plasma_frequency_eV": 3.81, "highest_plasma_frequency_eV": 4.12, "resistivity_times_mean_free_path_along_best_axis_1e-16_ohm_m2": 19.4, "resistivity_times_mean_free_path_along_worst_axis_1e-16_ohm_m2": 21.2}, "structure": {"cell": {"a": 10.426, "b": 14.62, "c": 8.994, "beta": 124.27}, "sites": [["Mg", "2a", 0, 0, 0], ["Mg", "2a", 0.0051, 0, 0.3504], ["Mg", "2a", 0.315, 0, 0.0572], ["Mg", "2a", 0.3583, 0, 0.6808], ["Mg", "4b", 0.0174, 0.3091, 0.6629], ["Mg", "4b", 0.0436, 0.3641, 0.3536], ["Mg", "4b", 0.2024, 0.2018, 0.0291], ["Mg", "4b", 0.3305, 0.3243, 0.356], ["Mg", "4b", 0.3469, 0.3404, 0.7484], ["Mg", "4b", 0.4472, 0.1548, 0.9495], ["Ga", "2a", 0.6402, 0, 0.6699], ["Al", "2a", 0.6399, 0, 0.1764], ["Al", "2a", 0.821, 0, 0.5384], ["Al", "4b", 0.0965, 0.0933, 0.7143], ["Al", "4b", 0.185, 0.1856, 0.5307], ["Al", "4b", 0.2319, 0.4068, 0.9878], ["Al", "4b", 0.2694, 0.0917, 0.3363], ["Al", "4b", 0.4984, 0.314, 0.1615]], "relaxed_in": "r²SCAN", "starting_structure": "a calculated one from the Alexandria database"}, "ground_state": {"method": "r²SCAN", "program": "dft", "energy_above_hull_meV_per_atom": 13, "magnetic_order": "none"}, "notes_on_the_results": {"notes": ["The plasma frequency is 4.12 eV at 7° from [10−1], 3.97 along b and 3.81 at 3° from [101], with a root mean square of 3.97. On their own k-mesh, these sums have 0.35 states per eV and atom at the Fermi level.", "The resistivity times λ is 19.4 × 10⁻¹⁶ Ω m² along [10−1], 20.7 along b and 21.2 at 10° from [101], with a harmonic mean of 20.4.", "The remaining notes are on the crystal's structure and ground state.", "Learned potentials relaxed some other structures of this formula and put them higher, and DFT didn't calculate them, so one may still be lower."]}, "run_times": {"this_property": ["r²SCAN single point with band energies, 16 runs (29 atoms, 90 k-points): from 33 s (bands at 52 k-points) to 4.7 min (bands at 1,142 k-points) on 16 vCPUs (AMD EPYC), summing to 44 min.", "BoltzTraP2, band interpolation and Boltzmann transport, 5 runs (29 atoms, 10 bands): from 5 s (52 irreducible k-points) to 21 s (2,062 irreducible k-points) on 4 vCPUs, summing to 46 s.", "BoltzTraP2, band interpolation and Boltzmann transport (29 atoms, 10 bands, 5,711 irreducible k-points): 80 s on 32 vCPUs (Intel Xeon).", "Together these used 12 vCPU-hours."]}}